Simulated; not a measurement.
{"formula": "BaPt2S3", "space_group": "P4_12_12", "property": "point defect", "of": {"defect": "K on Ba's site"}, "method": {"name": "r²SCAN supercell at one k-point, searched from several starting structures in PBEsol, corrected for its size, and set against HSE06's band edges", "program": "VASP 6.6.1, with our DFT code for the band edges and the permittivity, and pydefect 0.10.1 for the correction", "known_error": "Twenty-four acceptors' levels were 0.26 eV from measured ones on average, and mostly too deep; formation energies were 0.5 eV off for Schottky and Frenkel pairs, nearly all in halides, and a like calculation of neutral oxygen vacancies was 0.8 eV off."}, "notes": ["Charges from +1 to −1 were calculated, in a supercell of 48 atoms whose images lie 9.6 Å apart. There, at one mean-value k-point, away from Γ, VASP relaxed eight defect structures with PBEsol, and then, with r²SCAN, the best at each charge that the defect held. A relaxation stops, often at its first step in the second functional, once it is predicted to gain under 4 meV more in the first or 8 meV in the second, and that gain is counted. One that runs out of steps may have up to 50 meV left. The size correction (after Kumagai and Oba) uses a static permittivity of 13.5 to 17.0 by axis.", "This method can miss carriers that trap themselves on low-spin Co in its oxides, so it may miss one on Pt here, and a shallow level may in truth be deep.", "Only the nearest neighbours are listed, so longer bonds may be left out.", "The remaining notes are on the crystal's structure and ground state.", "The gap in r²SCAN is typically 20 to 30% too narrow, by our tests."], "caution": "Some of these results are doubtful; see the notes after them.", "structure": {"cell": {"a": 6.815, "c": 12.387}, "sites": [["Ba", "4a", 0.1768, 0.1768, 0], ["Pt", "8b", 0.0062, 0.25, 0.3749], ["S", "4a", 0.7444, 0.7444, 0], ["S", "8b", 0.165, 0.256, 0.7461]], "relaxed_in": "r²SCAN", "starting_structure": "a measured one from the Crystallography Open Database"}, "values": {"host_band_gap_eV": 2.07, "stable_charges": [0, -1], "transition_levels": [{"charges": "0/-1", "above_valence_band_eV": 0.06, "below_conduction_band_eV": 2.01, "kind": "shallow acceptor"}], "formation_energy_with_fermi_level_at_valence_band_top_eV": {"0": 0.94, "-1": 1.0}, "formation_energy_with_fermi_level_in_mid_gap_eV": -0.04, "growth_for_these_energies": {"favours_the_defect": "most", "chemical_potentials_from_elements_at_0_K_eV": {"K": -1.83, "Ba": -4.0}, "in_equilibrium_with": ["solid KPt₂S₃ from the Materials Project"]}}, "ground_state": {"method": "r²SCAN", "program": "our DFT code", "energy_above_hull_meV_per_atom": 0, "magnetic_order": "none"}, "notes_on_the_results": {"notes": ["Aligned by the mean electrostatic potential, HSE06's valence-band top lies 0.52 eV below r²SCAN's, and its conduction-band bottom 0.34 eV above r²SCAN's, whose gap is 1.21 eV with the supercell's settings. These values leave out spin–orbit coupling, which narrows the ground state's gap by 0.02 eV. Unless it is said below, a deep level stays put while those edges move, so its depth changes by that edge's shift.", "The level (0/−1) is shallow: no deeper state of its hole was found by a search that began in PBEsol, and a hydrogen-like model with a calculated band mass of 1.1 free-electron masses binds it by roughly 0.06 eV.", "At a charge of −1, it has 6 S at 3.19 to 3.66 Å and 3 Pt at 3.57 to 3.89 Å, where Ba had 6 S at 3.19 to 3.52 Å and 3 Pt at 3.52 to 3.94 Å.", "With the Fermi level less than 1.07 eV below the conduction-band bottom its energy is below zero, so it would form until it had pushed the Fermi level back.", "Another form of this crystal is 4 meV per atom lower, so this one may be unstable to a distortion that this supercell can't hold."]}, "run_times": {"this_property": ["Our DFT code, r²SCAN single point (24 atoms, 16 k-points): 16 s on 4 vCPUs (AMD EPYC).", "Our DFT code, HSE06 single point with band energies (24 atoms, 32 k-points, bands at 3 k-points): 3.0 min on 32 vCPUs (AMD EPYC).", "Our DFT code, r²SCAN single point with band energies (24 atoms, 75 k-points, bands at 4 k-points): 16 s on 16 vCPUs (AMD EPYC).", "Our DFT code, r²SCAN DFPT Γ-point phonons, permittivity and Born charges with their ground state (24 atoms, 36 k-points, further k-points of its own for the field's response): 3.7 min on 16 vCPUs (AMD EPYC).", "pydefect, finite-size charge corrections, 7 runs: 3 s each on 4 vCPUs (AMD EPYC), summing to 21 s.", "Its runs, timed or not, include those on the perfect crystal, and any on an element, but not those behind its hull of competing phases."]}}